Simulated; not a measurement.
{"formula": "TiRhAl", "space_group": "P6_3/mmc", "property": "electric field gradients and quadrupole couplings", "method": {"name": "r²SCAN", "program": "dft", "known_error": "In our tests on 74 crystals, none a known magnet or with a U, 83 quadrupole couplings lay typically 10% from the measured ones, but small ones can be far off, and in four salts with nearly degenerate d orbitals Fe's Mössbauer splittings were mostly 1.6 to 3 times too large."}, "notes": ["The gradients are for atoms at rest. Vzz is the tensor's principal value of largest size. A coupling is the size of eQVzz/h, for the isotope's tabulated quadrupole moment Q (Stone, IAEA, INDC(NDS)-0833, 2021)."], "caution": "Some of these results are doubtful; see the notes after them.", "values": {"sites": {"Ti": {"Vzz_1e21_V_per_m2": 1.32, "asymmetry": 0.03, "isotope": "49Ti", "quadrupole_coupling_size_MHz": 7.86, "highest_NQR_line_MHz": 1.68}, "Rh": {"Vzz_1e21_V_per_m2": 6.83, "asymmetry": 0.0}, "Al": {"Vzz_1e21_V_per_m2": 1.71, "asymmetry": 0.01, "Vzz_axis": "along c (towards a neighbouring Rh)", "isotope": "27Al", "quadrupole_coupling_size_MHz": 6.07, "highest_NQR_line_MHz": 1.82}}}, "structure": {"cell": {"a": 4.402, "c": 5.247}, "sites": [["Ti", "2a", 0, 0, 0], ["Rh", "2c", "1/3", "2/3", 0.25], ["Al", "2d", "1/3", "2/3", 0.75]], "relaxed_in": "r²SCAN", "starting_structure": "a calculated one from the Alexandria database"}, "ground_state": {"method": "r²SCAN", "program": "dft", "energy_above_hull_meV_per_atom": 70, "magnetic_order": "antiferromagnetic"}, "notes_on_the_results": {"notes": ["By Löwdin's projections, Al's p orbital along the axis of Vzz holds 0.75 electrons, and the two across it 0.86 each on average. These counts move charge from anions to cations, so they compare only between sites with like neighbours, and to about 0.03 electron. In our tests an imbalance of under 0.2 electron followed the gradient poorly.", "At Ti and Rh, a coarser mesh of k-points may change the gradient by up to a quarter, or by 0.04 × 10²¹ V/m² where it is small.", "The gradients are those of the magnetic state, whose order, uneven filling of the orbitals or slight distortion can give a site a gradient or an asymmetry that the structure's symmetry forbids. Where it makes a site's atoms differ, the largest is given. Vzz runs from +6.46 to +6.83 at Rh. An NQR line leaves out the hyperfine field of that order, which would split it.", "The remaining notes are on the crystal's structure and ground state.", "DFT often gives a metal weak moments that the real one lacks, so this one's may not be real.", "In its magnetic order, a distortion shifts atoms by up to 0.02 Å, which is averaged out in the structure that is given."]}, "run_times": {"this_property": ["r²SCAN single point with electric field gradients, 2 runs (12 atoms, spin-polarised): 29 s (540 k-points) and 54 s (1,080 k-points) on 16 vCPUs (AMD EPYC).", "r²SCAN single point (12 atoms, 864 k-points, spin-polarised): 53 s on 16 vCPUs (AMD EPYC).", "Together these used 36 vCPU-minutes."]}}